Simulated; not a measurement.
{"formula": "Ca2Cu2Zn3", "space_group": "C2/m", "property": "orbital make-up of the electronic states", "method": {"name": "r²SCAN, with Löwdin's projections of the states", "program": "our DFT code", "known_error": "In our tests on 61 crystals, our DFT code and VASP agreed within 0.05 eV on a centre and 1 point on a share nine times in ten, but another choice of orbitals often changes a share by 10 to 60% of itself, and typically moves a centre by 0.1 eV, or by 0.3 for an early metal's d and 0.7 for a metal's p."}, "notes": ["Our DFT code projects the states on free atoms' orbitals, made orthogonal by Löwdin's method, and our own script averages over energy, so counts and shares are approximate.", "A shell's centre is the mean energy of the middle 80% of its filled states, over all its element's atoms, and its marks are the means around their 10% and 90% points. Its count includes its share of the bonds, so a formally empty shell has one too.", "In our tests against measurement (in arXiv:1505.05245 and arXiv:2007.11150), r²SCAN put the d states of Zn and Cd 1.6 to 3.2 eV too high.", "Energies are from the Fermi level, and states are counted down to −12 eV, or −17 for Zn 3d. A shell may have gaps between its marks, so its centre is a mean and needn't be a level. Weight in a distant band can pull a mark far out, and the centre too.", "Densities of states are of both spins, and are converged to about 5%, except beside narrow peaks and in dips. Those at the Fermi level are averaged over about 0.1 eV, so beside a steep edge they take in its tail.", "The empty d shell of Ca is projected on for the shares, and not for the counts.", "The d shell of Ca is wide enough to take in part of the neighbours' states, so its weight at the Fermi level can be too high."], "caution": "Some of these results are doubtful; see the notes after them.", "structure": {"cell": {"a": 10.375, "b": 4.071, "c": 7.106, "beta": 118.39}, "sites": [["Ca", "4i", 0.3638, 0, 0.236], ["Cu", "4i", 0.3723, 0, 0.8039], ["Zn", "2a", 0, 0, 0], ["Zn", "4i", 0.1534, 0, 0.4303]], "relaxed_in": "r²SCAN", "starting_structure": "a calculated one from the Alexandria database"}, "values": {"filled_shells": {"Cu 3d": {"electrons_per_atom": 9.8, "centre_eV": -3.29, "lower_mark_eV": -3.9, "upper_mark_eV": -2.7}, "Zn 3d": {"electrons_per_atom": 10.0, "centre_eV": -7.43, "lower_mark_eV": -7.8, "upper_mark_eV": -7.1}}, "states_at_the_fermi_level_per_eV_per_atom": 0.45, "mean_states_per_eV_per_atom_in_ranges_from_the_fermi_level": {"−1.5 to 0 eV": 0.38, "−0.3 to 0 eV": 0.43, "0 to 0.3 eV": 0.44, "0 to 1.5 eV": 0.47}, "shares_at_the_fermi_level_percent": {"Ca 3d": 36, "Cu 3d": 4, "Zn 3d": 1, "the rest": 59}, "states_at_the_fermi_level_per_eV_per_atom_of_its_element": {"Ca 3d": 0.57, "Cu 3d": 0.068, "Zn 3d": 0.008}}, "ground_state": {"method": "r²SCAN", "program": "our DFT code", "energy_above_hull_meV_per_atom": 13, "magnetic_order": "none"}, "notes_on_the_results": {"notes": ["Within 1.5 eV of the Fermi level the density of states, per eV and atom and averaged over about 0.1 eV, is highest (0.55) at +0.95 eV. Within 1.5 eV of the Fermi level it is lowest (0.34) at the lower end of that range.", "The rest of the states lies in shells that aren't named, such as most elements' outer s, or in no orbital, as between the atoms. At the Fermi level it is so large that the named shells are a poor description. Most metals' empty p shells aren't projected on, so their neighbours' counts and shares take in part of that weight."]}, "run_times": {"this_property": ["Our DFT code, r²SCAN single point with density of states, 2 runs (7 atoms, 10×10×10 k-mesh, 19×19×19 k-mesh for the density of states): 70 to 75 s each on 16 vCPUs (AMD EPYC).", "Of these, the runs added for the analysis of the shells (methods run: r²SCAN) used 19 vCPU-minutes.", "Of these, the runs added for the analysis of the Fermi level (methods run: r²SCAN) used 20 vCPU-minutes.", "A calculation may also rest on runs that weren't added for it."]}}